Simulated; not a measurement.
{"formula": "AgAu2Zn", "space_group": "P4/mmm", "property": "relaxed structure and formation energy", "method": {"name": "r²SCAN", "program": "dft", "known_error": "On alloys and other crystals with few anions or none in our tests, it missed measured formation enthalpies by 0.05 eV per atom and volumes by 1.5% on average. Its competing phases and elements may have used any of our builds. Put on one zero, their energies agreed within 0.13 meV per atom in nine of ten, but about one magnetic run in fifty ended in another state."}, "notes": ["A learned potential took the relaxation's first steps, and DFT finished it. No distortion of lower symmetry was looked for, except any that an order of spins or orbitals brings, so the crystal may be unstable against one.", "The values with spin–orbit coupling rest on a further run, with no atom moved. All the others leave it out.", "The hull is built from a list of measured and predicted phases of these elements, in the same method. Most of those were relaxed by a learned potential and then loosely by DFT, which in a few left the potential's cell as it was.", "In our tests the cohesive energies of 22 transition metals missed by 0.4 eV per atom on average, and a compound carries its elements' errors in proportion.", "The states at the Fermi level are averaged over about 0.1 eV.", "The formation energy is relative to fcc Ag, fcc Au and hcp Zn."], "structure": {"cell": {"a": 3.002, "c": 7.323}, "sites": [["Ag", "1a", 0, 0, 0], ["Au", "2h", 0.5, 0.5, 0.2728], ["Zn", "1b", 0, 0, 0.5]], "relaxed_in": "r²SCAN", "before_relaxation": {"source": "a guess, made by putting other elements into another crystal's structure, and relaxing or resizing it with learned potentials", "space_group": "P4/mmm", "cell": {"a": 2.971, "c": 7.558}, "sites": [["Ag", "1a", 0, 0, 0], ["Au", "2h", 0.5, 0.5, 0.2724], ["Zn", "1b", 0, 0, 0.5]]}}, "values": {"formation_energy_eV_per_atom": -0.162, "energy_above_hull_meV_per_atom": 0, "cohesive_energy_eV_per_atom": 2.96, "band_gap_eV": 0.0, "states_at_fermi_level_per_eV_per_atom": 0.25, "unenhanced_sommerfeld_coefficient_mJ_per_K2_per_mol_of_atoms": 0.6, "density_g_per_cm3": 14.27, "volume_Å3_per_atom": 16.5, "magnetic_order": "none", "formation_energy_with_spin_orbit_eV_per_atom": -0.164, "band_gap_with_spin_orbit_eV": 0.0, "states_at_fermi_level_with_spin_orbit_per_eV_per_atom": 0.26, "dimensions_of_bonding": 3, "is_polar": false, "nearest_neighbours_Å": {"Au–Zn": 2.7, "Ag–Au": 2.91}, "neighbours": {"Ag": "8 Au at 2.91 Å and 4 Ag at 3.00 Å [cuboctahedron]", "Au": "4 Zn at 2.70 Å, 4 Ag at 2.91 Å and 4 Au at 3.00 Å", "Zn": "8 Au at 2.70 Å and 4 Zn at 3.00 Å [distorted cuboctahedron]"}, "shortest_distances_of_other_pairs_Å": {"Ag–Zn": 3.66}, "lowest_mixture_of_other_formulas": [{"formula": "Ag4Au5Zn", "space_group": "P4/mmm", "share_of_atoms": 0.625, "formation_energy_eV_per_atom": -0.11, "structure_is_from": "Alexandria"}, {"formula": "AuZn", "space_group": "P2_13", "share_of_atoms": 0.375, "formation_energy_eV_per_atom": -0.232, "structure_is_by_analogy": true}], "energy_above_that_mixture_meV_per_atom": -6}, "notes_on_the_results": {"notes": ["The AuZn in the mixture lies 10 meV per atom below a measured form, which is in space group Pm-3m (COD 1510322).", "Learned potentials relaxed some other structures of this formula and put them higher, and DFT didn't calculate them, so one may still be lower. The nearest are in space groups Pmmm and Fm-3m, and are estimated to lie about 20 and 55 meV per atom higher.", "The relaxed crystal is itself among the listed phases, one built by analogy with a form of CuAgAu₂.", "No lower state came from starting with parallel spins."]}, "run_times": {"relaxation_and_ground_state": ["The learned potential PET-MAD, first guess at the structure, which DFT may not use (4 atoms): 6 s on 4 vCPUs (AMD EPYC).", "r²SCAN single point, 4 runs (4 atoms): from 5 s (486 k-points, light settings) to 8 s (486 k-points, spin-polarised, light settings) on 4 vCPUs (Intel Xeon), summing to 28 s.", "r²SCAN relaxation (4 atoms, 588 k-points, 5 steps): 15 s on 4 vCPUs (Intel Xeon).", "r²SCAN relaxation (4 atoms, 3,072 k-points, 16 steps): 39 s on 16 vCPUs (Intel Xeon).", "r²SCAN single point with band energies (4 atoms, 648 k-points, bands at 286 k-points): 12 s on 4 vCPUs (Intel Xeon).", "r²SCAN single point with density of states (4 atoms, 2,000 k-points): 15 s on 4 vCPUs (Intel Xeon).", "r²SCAN+SOC single point with density of states (4 atoms, 2,000 k-points): 18 s on 16 vCPUs (Intel Xeon).", "Together these used 20 vCPU-minutes."]}}